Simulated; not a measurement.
{"formula": "RbY5Po8", "space_group": "C2/m", "property": "electric field gradients and quadrupole couplings", "method": {"name": "r²SCAN+rVV10", "program": "dft", "known_error": "In our tests on 74 crystals, 83 quadrupole couplings of various elements lay typically 10% from the measured ones, and within 25% four times in five, though small ones can be far off."}, "notes": ["The gradients are for atoms at rest. Vzz is the tensor's principal value of largest size. A coupling is the size of eQVzz/h, for the isotope's tabulated quadrupole moment Q (Stone, IAEA, INDC(NDS)-0833, 2021). A site's number counts its element's sites in the structure's order.", "Spin–orbit coupling is left out, which can move the gradients at and beside Po. In our tests it moved some heavy elements' by next to nothing, and Bi's in Bi₂Se₃ by over half.", "The remaining notes are on the crystal's structure and ground state.", "Nearly all the compounds of Po from which the hull is built are copies of like elements' compounds, so a missing competing phase is likelier than usual.", "The ground state's two gaps alone don't show whether spin–orbit coupling has inverted the bands.", "Without spin–orbit coupling, the gap in r²SCAN+rVV10 of a compound of Pb, Bi or Po can be far wider than the real one, as it is in PbTe and Bi₂Te₃.", "With spin–orbit coupling a gap in r²SCAN+rVV10 is usually too narrow, unless the bands are inverted, so it needn't be nearer the real one than the gap without."], "caution": "Some of these results are doubtful; see the notes after them.", "structure": {"cell": {"a": 22.917, "b": 4.461, "c": 10.882, "beta": 103.86}, "sites": [["Rb", "2a", 0, 0, 0], ["Y", "2d", 0, 0.5, 0.5], ["Y", "4i", 0.1542, 0, 0.47], ["Y", "4i", 0.2045, 0, 0.8473], ["Po", "4i", 0.0743, 0, 0.6692], ["Po", "4i", 0.2648, 0, 0.344], ["Po", "4i", 0.3379, 0, -0.0043], ["Po", "4i", 0.4178, 0, 0.6972]], "relaxed_in": "r²SCAN+rVV10", "starting_structure": "a guess, made by putting other elements into another crystal's structure, with its cell estimated from like compounds, by learned potentials and a fit to DFT's volumes"}, "values": {"sites": {"Rb": {"Vzz_1e21_V_per_m2": 2.23, "asymmetry": 0.84, "Vzz_axis": "along b", "isotope": "87Rb", "quadrupole_coupling_size_MHz": 7.2, "highest_NQR_line_MHz": 4.01}, "Y1": {"Vzz_1e21_V_per_m2": -1.74, "asymmetry": 0.61}, "Y2": {"Vzz_1e21_V_per_m2": -0.77, "asymmetry": 0.14}, "Y3": {"Vzz_1e21_V_per_m2": -1.33, "asymmetry": 0.14}, "Po1": {"Vzz_1e21_V_per_m2": -11.8, "asymmetry": 0.09}, "Po2": {"Vzz_1e21_V_per_m2": 15.4, "asymmetry": 0.78}, "Po3": {"Vzz_1e21_V_per_m2": 11.1, "asymmetry": 0.1}, "Po4": {"Vzz_1e21_V_per_m2": 12.4, "asymmetry": 0.32}}}, "ground_state": {"method": "r²SCAN+rVV10", "program": "dft", "energy_above_hull_meV_per_atom": 18, "magnetic_order": "none"}, "notes_on_the_results": {"notes": ["We haven't compared a gradient at Po1, Po2, Po3 and Po4 with measurement, so the known error doesn't cover it.", "Where the asymmetry is near 1, Vzz's sign and axis say little."]}, "run_times": {"this_property": ["r²SCAN+rVV10 single point with electric field gradients (14 atoms, 96 k-points): 28 s on 16 vCPUs (Intel Xeon)."]}}